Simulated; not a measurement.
{"formula": "RuRh3Ga4", "space_group": "P4/mmm", "property": "relaxed structure and formation energy", "method": {"name": "r²SCAN", "program": "dft", "known_error": "On alloys and other crystals with few anions or none in our tests, it missed measured formation enthalpies by 0.05 eV per atom and volumes by 1.5% on average. Its competing phases and elements may have used any of our builds. Put on one zero, their energies agreed within 0.13 meV per atom in nine of ten, but about one magnetic run in fifty ended in another state."}, "notes": ["A learned potential took the relaxation's first steps, and DFT finished it. No distortion of lower symmetry was looked for, except any that an order of spins or orbitals brings, so the crystal may be unstable against one.", "The hull is built from a list of measured and predicted phases of these elements, in the same method. Most of those were relaxed by a learned potential and then loosely by DFT, which in a few left the potential's cell as it was.", "In our tests the cohesive energies of 22 transition metals missed by 0.4 eV per atom on average, and a compound carries its elements' errors in proportion.", "The states at the Fermi level are averaged over about 0.1 eV.", "A label such as Rh1 counts that element's sites, in the structure's order.", "The formation energy is relative to hcp Ru, fcc Rh and α-Ga.", "Our list of phases has no other structure of this formula, so none was compared."], "values": {"formation_energy_eV_per_atom": -0.673, "energy_above_hull_meV_per_atom": 0, "cohesive_energy_eV_per_atom": 4.92, "band_gap_eV": 0.0, "states_at_fermi_level_per_eV_per_atom": 0.21, "unenhanced_sommerfeld_coefficient_mJ_per_K2_per_mol_of_atoms": 0.49, "density_g_per_cm3": 10.61, "volume_Å3_per_atom": 13.47, "magnetic_order": "none", "dimensions_of_bonding": 3, "is_polar": false, "nearest_neighbours_Å": {"Rh–Ga": 2.59, "Ru–Ga": 2.59}, "neighbours": {"Ru": "8 Ga at 2.59 Å and 6 Rh at 3.00 Å", "Rh1": "8 Ga at 2.61 Å, 4 Rh at 3.00 Å and 2 Ru at 3.00 Å", "Rh2": "8 Ga at 2.59 Å, 4 Ru at 3.00 Å and 2 Rh at 3.00 Å", "Rh3": "8 Ga at 2.61 Å and 6 Rh at 3.00 Å", "Ga": "2 Ru at 2.59 Å, 6 Rh (2 at 2.59 and 4 at 2.61 Å) and 6 Ga (1 at 2.96, 4 at 3.00 and 1 at 3.04 Å)"}, "lowest_mixture_of_other_formulas": [{"formula": "RuRh5Ga6", "space_group": "Immm", "share_of_atoms": 0.5, "formation_energy_eV_per_atom": -0.695, "structure_is_from": "Alexandria"}, {"formula": "RuRh2Ga3", "space_group": "P-3m1", "share_of_atoms": 0.5, "formation_energy_eV_per_atom": -0.643, "structure_is_by_analogy": true}], "energy_above_that_mixture_meV_per_atom": -4}, "structure": {"cell": {"a": 4.239, "c": 5.999}, "sites": [["Ru", "1a", 0, 0, 0], ["Rh", "1b", 0, 0, 0.5], ["Rh", "1c", 0.5, 0.5, 0], ["Rh", "1d", 0.5, 0.5, 0.5], ["Ga", "4i", 0, 0.5, 0.247]], "relaxed_in": "r²SCAN", "before_relaxation": {"source": "a calculated one from the Alexandria database", "space_group": "P4/mmm", "cell": {"a": 4.286, "c": 6.065}, "sites": [["Ru", "1a", 0, 0, 0], ["Rh", "1b", 0, 0, 0.5], ["Rh", "1c", 0.5, 0.5, 0], ["Rh", "1d", 0.5, 0.5, 0.5], ["Ga", "4i", 0, 0.5, 0.2469]]}}, "notes_on_the_results": {"notes": ["The relaxed crystal is itself among the listed phases, one from Alexandria.", "No lower state came from starting with parallel spins."]}, "run_times": {"relaxation_and_ground_state": ["The learned potential PET-MAD, first guess at the structure, which DFT may not use (8 atoms): 16 s on 4 vCPUs (AMD EPYC).", "r²SCAN single point, 5 runs (8 atoms): from 6 s (294 k-points, light settings) to 14 s (294 k-points, spin-polarised, light settings) on 4 vCPUs (AMD EPYC), summing to 51 s.", "r²SCAN relaxation (8 atoms, 392 k-points, 4 steps): 13 s on 4 vCPUs (AMD EPYC).", "r²SCAN single point with band energies (8 atoms, 392 k-points, bands at 207 k-points): 16 s on 4 vCPUs (AMD EPYC).", "Together these used 6.4 vCPU-minutes."]}}